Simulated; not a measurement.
{"property": "core-level binding energies and their shifts (XPS)", "surface": "Mo(110), with half a layer of O in threefold hollows (2×1)", "species": "Si(OEt)4 (tetraethoxysilane), adsorbed whole. 2 of its O are each bonded to 1 Mo of the surface.", "structure_from": "r²SCAN+rVV10 in our DFT code relaxed it, after a search with a learned potential. It's the lowest structure found in which the adsorbate stays whole, but the search also met a lower product of a reaction. In that functional it lies at -1.71 eV from the clean slab and the free adsorbate.", "series": ["Core levels after adsorption of the compounds SiX4 on Mo(110), with half a layer of O in threefold hollows (2×1), changing the ligands", "Core levels after adsorption of Si(OEt)4 on metals with adsorbed O, changing the metal, with its usual cover of O", "Core levels after adsorption of Si(OEt)4 on the metals, nitrides and oxides that meet in selective deposition, changing the surface"], "slab": "The slab was cut from the bulk crystal, with 4 atomic layers. The lowest 2 are held at the bulk's places. Here its cell has 64 Mo, 12 O, Si, 8 C and 20 H in all, on 1.12 nm², which makes 0.89 of the added species per nm². The pattern of O is borrowed from W(110).", "definition": "A binding energy is the energy that takes one electron out of that atom's core shell, with the other electrons relaxed and the nuclei held, as in the main line of an X-ray photoelectron spectrum (XPS). It counts from the Fermi level. For a shift from a gas, the clean face's work function is added. A shift is this line less the other, so that a positive one is a higher binding energy. Its initial-state part is the change in the depth of the shell's Kohn–Sham level without a hole, and its final-state part is the rest, which is negative where the hole is better screened. Satellites, multiplets and vibrations are left out.", "method": "Plane-wave PAW DFT in VASP 6.6.1, in r²SCAN, RPBE and PBEsol, all on that one structure, with a cutoff of 450 eV, real-space projectors, Gaussian smearing of 0.15 eV, a Γ-centred 3×3 mesh, and the Coulomb kernel cut off across the vacuum. The PAW files are Mo_sv, O, Si_GW, C and H. Each energy is the difference of two self-consistent total energies, with and without the hole (ΔSCF). The hole is spherical and has no spin, and the rest of the core is frozen. The runs have no spin. The electron goes to the Fermi level. Our own classical correction, for a charge and its mirror image with the calculated dipole, takes out the repulsion of the hole's periodic images. Charges are Bader's, from critic2, and count the hole's own. They're only a rough guide to a shift, since a hole makes its atom's basin swell, and the border between two atoms of one element moves easily. So a species' gain of Bader electrons overstates what the hole draws from the slab, most of all where its atom is bonded to the surface. A bond here is a distance within about 0.4 Å of the sum of two covalent radii.", "scale": "The calculation gives only differences, so each functional is made to match one measured line of each element, which no shift depends on: Si 2p3/2 at 107.1 eV in SiH4 gas (our estimate from the 107.3 eV that Ozaki et al., 2016 give for Si 2p, which we take for the doublet's centre); O 1s at 539.9 eV in H2O gas (as given by Ozaki et al., 2016); C 1s at 290.84 eV in CH4 gas (as given by Wang and Chong, 2025); Mo 3d5/2 at 227.9 eV from the Fermi level in molybdenum (as given by the X-Ray Data Booklet).", "known_errors": "Our lab check was on faces of metals, clean and with atoms or small molecules. r²SCAN missed 19 measured shifts of the substrate's own top atoms by 0.07 eV on average, or 20% of their mean size (RPBE by 0.06 eV and PBEsol by 0.06 eV), and by 0.1 at most, and had the right sign in 15 of the 15 of 0.2 eV or more. It missed 34 binding energies by 0.20 eV on average, or 0.05% (RPBE by 0.26 eV and PBEsol by 0.27 eV), and by 0.7 at most. In a change of those from one species or surface to another it missed by 0.29 eV, or 23% of the changes' mean size. That met our own marks. It had no case like this one, with such a species on this sort of substrate, so these values' errors may be larger. On the molecules by which we chose the PAW files, r²SCAN's shifts differed on average from those of all-electron PySCF, whose whole core relaxes, by 0.18 eV for Si (7%; 6 molecules; 0.11 eV in the final-state part alone), 0.03 eV for O (2%; 8 molecules; 0.05 eV in the final-state part alone), 0.05 eV for C (1%; 10 molecules; 0.03 eV in the final-state part alone) and 0.17 eV for Mo (3%; 4 molecules; 0.04 eV in the final-state part alone). In tests on Al, Cu or Ru, a line moved by 0.02 eV on average and 0.07 at most with the holes twice as far apart, at the same coverage (6 holes, in PBEsol); by 0.01 eV on average and 0.02 at most with a finer k-mesh (6 holes, in PBEsol); by 0.04 eV on average and 0.14 at most with a cutoff of 600 eV and exact projectors (6 holes, in r²SCAN). At the top of a tall species the holes' distance moved one by 0.11 eV. No thicker slab of a metal was tested. No shift of a surface species from a free molecule was checked against measurements, and such a one also has the error of the face's vacuum level. The lines are for this coverage, and include the field of the species in the other cells. In three PBEsol tests outside metals, a quarter of the coverage moved a line by 0.14 to 0.37 eV, or 14 to 27% of the species' change to the vacuum level. A line also depends on its structure: bonds 0.02 Å shorter moved one molecule's Hf 4f by 0.22 eV.", "substrate": {"about": "Its own lines are of a hole in a supercell of 64 atoms of the bulk crystal, at the slab's calculated lattice. The scales' crystals have lattices of their own, so even a pure metal's line can differ a little from the one that sets its scale.", "binding_energy_eV": {"Mo 3d5/2": {"r²SCAN": 227.9, "RPBE": 227.9, "PBEsol": 227.9}}, "clean_face's_work_function_eV": {"r²SCAN": 5.09, "RPBE": 4.9, "PBEsol": 5.16}, "work_function_with_the_species_in_r²SCAN_eV": 3.97}, "lines": [{"line": "Si 2p3/2", "atom": "Si1", "which_is": "Si in Si(OEt)4, bonded to 4 O", "atoms_like_it_with_itself": 1, "bond_lengths_ang": {"O": [1.61, 1.61, 1.67, 1.67]}, "height_over_the_clean_face's_outermost_heavy_atom_ang": 2.3, "binding_energy_eV": {"r²SCAN": 103.01, "RPBE": 102.89, "PBEsol": 102.76}, "shifts": [{"from": "free Si(OEt)4's Si bonded to 4 O", "eV": {"r²SCAN": 0.61, "RPBE": 0.48, "PBEsol": 0.56}, "initial-state_part_in_r²SCAN_eV": 2.18, "final-state_part_in_r²SCAN_eV": -1.57}], "in_r²SCAN": {"bader_charge_without_and_with_the_hole_e": [3.19, 3.37], "species'_gain_of_bader_electrons_with_the_hole": 0.32, "correction_for_the_hole's_images_already_included_eV": -0.12}}, {"line": "O 1s", "atom": "O2", "which_is": "O in Si(OEt)4, bonded to C and Si, and to Mo of the surface", "atoms_like_it_with_itself": 2, "bond_lengths_ang": {"C": [1.47], "Si": [1.67], "surface Mo": [2.57]}, "height_over_the_clean_face's_outermost_heavy_atom_ang": 1.3, "binding_energy_eV": {"r²SCAN": 532.77, "RPBE": 532.69, "PBEsol": 532.78}, "shifts": [{"from": "free Si(OEt)4's O bonded to C and Si", "eV": {"r²SCAN": 0.31, "RPBE": 0.16, "PBEsol": 0.27}, "initial-state_part_in_r²SCAN_eV": 2.62, "final-state_part_in_r²SCAN_eV": -2.31}], "in_r²SCAN": {"bader_charge_without_and_with_the_hole_e": [-1.37, -0.82], "species'_gain_of_bader_electrons_with_the_hole": 0.31, "range_of_the_like_atoms'_initial-state_shifts_from_this_one_eV": [0.0, 0.05], "correction_for_the_hole's_images_already_included_eV": -0.06}}, {"line": "C 1s", "atom": "C3", "which_is": "C in Si(OEt)4, bonded to 2 H, O and C", "atoms_like_it_with_itself": 2, "bond_lengths_ang": {"H": [1.09, 1.09], "O": [1.44], "C": [1.51]}, "height_over_the_clean_face's_outermost_heavy_atom_ang": 3.1, "doubt": "With a hole in every cell the work function is under 2 eV, so the species probably draws too many electrons. In one such test, putting the holes twice as far apart cut those by 30%, and the line by 0.11 eV.", "binding_energy_eV": {"r²SCAN": 286.85, "RPBE": 286.88, "PBEsol": 286.78}, "shifts": [{"from": "free Si(OEt)4's C bonded to 2 H, O and C", "eV": {"r²SCAN": -0.05, "RPBE": -0.09, "PBEsol": -0.05}, "initial-state_part_in_r²SCAN_eV": 1.27, "final-state_part_in_r²SCAN_eV": -1.32}], "in_r²SCAN": {"bader_charge_without_and_with_the_hole_e": [0.46, -0.59], "species'_gain_of_bader_electrons_with_the_hole": 0.28, "correction_for_the_hole's_images_already_included_eV": -0.23}}, {"line": "C 1s", "atom": "C4", "which_is": "C in Si(OEt)4, bonded to 2 H, O and C", "atoms_like_it_with_itself": 2, "bond_lengths_ang": {"H": [1.09, 1.1], "O": [1.47], "C": [1.51]}, "height_over_the_clean_face's_outermost_heavy_atom_ang": 2.0, "binding_energy_eV": {"r²SCAN": 286.44, "RPBE": 286.37, "PBEsol": 286.33}, "shifts": [{"from": "free Si(OEt)4's C bonded to 2 H, O and C", "eV": {"r²SCAN": -0.46, "RPBE": -0.6, "PBEsol": -0.51}, "initial-state_part_in_r²SCAN_eV": 1.75, "final-state_part_in_r²SCAN_eV": -2.21}], "in_r²SCAN": {"bader_charge_without_and_with_the_hole_e": [0.39, -0.63], "species'_gain_of_bader_electrons_with_the_hole": 0.39, "range_of_the_like_atoms'_initial-state_shifts_from_this_one_eV": [0.0, 0.09], "correction_for_the_hole's_images_already_included_eV": -0.07}}, {"line": "O 1s", "atom": "O5", "which_is": "O in Si(OEt)4, bonded to C and Si", "atoms_like_it_with_itself": 2, "bond_lengths_ang": {"C": [1.44], "Si": [1.61]}, "height_over_the_clean_face's_outermost_heavy_atom_ang": 3.3, "doubt": "With a hole in every cell the work function is under 2 eV, so the species probably draws too many electrons. In one such test, putting the holes twice as far apart cut those by 30%, and the line by 0.11 eV.", "binding_energy_eV": {"r²SCAN": 532.7, "RPBE": 532.69, "PBEsol": 532.73}, "shifts": [{"from": "free Si(OEt)4's O bonded to C and Si", "eV": {"r²SCAN": 0.24, "RPBE": 0.16, "PBEsol": 0.23}, "initial-state_part_in_r²SCAN_eV": 1.58, "final-state_part_in_r²SCAN_eV": -1.34}], "in_r²SCAN": {"bader_charge_without_and_with_the_hole_e": [-1.39, -0.79], "species'_gain_of_bader_electrons_with_the_hole": 0.28, "correction_for_the_hole's_images_already_included_eV": -0.21}}, {"line": "C 1s", "atom": "C6", "which_is": "C in Si(OEt)4, bonded to 3 H and C", "atoms_like_it_with_itself": 4, "bond_lengths_ang": {"H": [1.09, 1.09, 1.09], "C": [1.51]}, "height_over_the_clean_face's_outermost_heavy_atom_ang": 3.2, "doubt": "With a hole in every cell the work function is under 2 eV, so the species probably draws too many electrons. In one such test, putting the holes twice as far apart cut those by 30%, and the line by 0.11 eV.", "binding_energy_eV": {"r²SCAN": 285.18, "RPBE": 285.33, "PBEsol": 285.15}, "shifts": [{"from": "free Si(OEt)4's C bonded to 3 H and C", "eV": {"r²SCAN": -0.15, "RPBE": -0.15, "PBEsol": -0.13}, "initial-state_part_in_r²SCAN_eV": 1.13, "final-state_part_in_r²SCAN_eV": -1.28}], "in_r²SCAN": {"bader_charge_without_and_with_the_hole_e": [0.02, -1.13], "species'_gain_of_bader_electrons_with_the_hole": 0.24, "range_of_the_like_atoms'_initial-state_shifts_from_this_one_eV": [-0.01, 0.4], "correction_for_the_hole's_images_already_included_eV": -0.27}}, {"line": "Mo 3d5/2", "atom": "Mo7", "which_is": "surface Mo bonded to O and 10 Mo, and to O of the species", "atoms_like_it_with_itself": 2, "bond_lengths_ang": {"O": [2.07], "Mo": "2.60 to 3.19", "species O": [2.51]}, "height_over_the_clean_face's_outermost_heavy_atom_ang": -1.1, "binding_energy_eV": {"r²SCAN": 228.11, "RPBE": 228.06, "PBEsol": 228.07}, "shifts": [{"from": "the substrate's own line", "eV": {"r²SCAN": 0.21, "RPBE": 0.16, "PBEsol": 0.17}, "initial-state_part_in_r²SCAN_eV": 0.36, "final-state_part_in_r²SCAN_eV": -0.15}], "in_r²SCAN": {"bader_charge_without_and_with_the_hole_e": [0.47, 0.04], "correction_for_the_hole's_images_already_included_eV": 0.0}}], "agreement_of_the_functionals": {"shifts_whose_sign_they_agree_on": 6, "shifts_whose_sign_they_disagree_on": 0, "other_shifts_within_0.1_eV_of_zero_in_one_or_more": 1, "their_mean_span": "0.08 eV, or 29% of the shifts' mean size"}, "clean_face's_top_atoms'_binding_energies_in_r²SCAN_eV": ["O bonded to 3 Mo, 0.0 Å deep: 530.12", "Mo bonded to 2 O and 10 Mo, 1.1 Å deep: 228.29", "Mo bonded to O and 10 Mo, 1.2 Å deep: 228.05", "Mo bonded to 14 Mo, 3.4 Å deep: 228.01"], "structure": {"about": "In Å, with z along the outward normal. The atoms with lines are numbered, and the rest of the species and the slab's nearest atoms follow.", "cell_ang": [[10.891, 0.0, 0.0], [-3.63, 10.268, 0.0], [0.0, 0.0, 23.0]], "atoms": ["Si1 0.00 0.00 0.00", "O2 0.40 -1.27 -1.00", "C3 2.34 1.24 0.77", "C4 0.56 -2.57 -0.32", "O5 -1.21 -0.44 0.96", "C6 3.60 0.43 0.95", "Mo7 0.45 1.36 -3.41", "C 1.82 -2.66 0.49", "H 1.81 -1.98 1.34", "H 2.69 -2.46 -0.13", "H 1.89 -3.68 0.88", "H -0.34 -2.76 0.27", "H 0.58 -3.31 -1.13", "C -3.63 -0.39 0.75", "C -2.38 -1.23 0.70", "H -4.50 -1.03 0.61", "H -3.72 0.12 1.71", "H -3.62 0.35 -0.05", "H -2.40 -2.00 1.48", "H -2.29 -1.73 -0.27", "O 1.17 0.45 1.01", "H 3.64 -0.03 1.94", "H 3.67 -0.35 0.19", "H 4.47 1.08 0.84", "H 2.31 2.06 1.50", "H 2.31 1.67 -0.23", "C -1.44 2.65 0.73", "C -0.50 2.58 -0.45", "O -0.37 1.25 -1.04", "H -1.52 3.70 1.03", "H -2.43 2.30 0.45", "H -1.09 2.08 1.59", "H -0.91 3.21 -1.25", "H 0.50 2.95 -0.22", "O 1.94 2.25 -2.28", "Mo -0.44 3.97 -3.49", "O 0.06 7.35 -2.27", "O -1.76 -2.94 -2.29", "O -2.66 -0.37 -2.29", "Mo -3.96 6.39 -3.43", "Mo 1.36 -1.20 -3.38", "O 2.84 -0.31 -2.25", "Mo -2.14 1.27 -3.41", "O 0.99 4.79 -2.29", "Mo -0.34 0.04 -5.65", "Mo 1.48 2.61 -5.61", "O -4.47 4.77 -2.28", "Mo 3.32 1.28 -3.41", "O -3.55 2.21 -2.27", "Mo -1.24 -1.30 -3.41", "Mo -1.35 6.52 -3.48", "Mo -1.25 2.60 -5.66", "Mo -3.04 3.84 -3.41", "Mo 2.41 3.85 -3.42", "Mo 2.38 0.04 -5.59"]}, "run_times": ["the ground state of a slab in VASP, in PBEsol and then RPBE and then r²SCAN (105 atoms): 3,054 s on 16 vCPUs (AMD EPYC).", "a core hole of a slab in VASP, in PBEsol and then RPBE and then r²SCAN, 7 runs (105 atoms): 3,211 to 5,875 s each on 16 vCPUs (AMD EPYC, Intel Xeon)."]}